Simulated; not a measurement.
{"formula": "YVSi", "space_group": "P4/nmm", "property": "magnetic ground state among collinear orders", "method": {"name": "r²SCAN", "program": "dft", "known_error": "On metals with no moment on V to Ni or in an f shell in our tests, it told rightly whether a magnet has a net moment or is an antiferromagnet in 4 of 7, gave moments to 7 of 18 that have no magnetic order, and made weak magnets' moments several times too large. Its competing phases and elements may have used any of our builds. Put on one zero, their energies agreed within 0.13 meV per atom in nine of ten, but about one magnetic run in fifty ended in another state."}, "notes": ["The moments are spins alone, and a site's is that within a sphere whose radius is about 0.4 of its atom's shortest bond.", "The polarisation is averaged over about 0.1 eV.", "r²SCAN can give a metal moments that are too large, or that the real one lacks, and can choose the wrong order."], "caution": "Some of these results are doubtful; see the notes after them.", "structure": {"origin_choice": 2, "cell": {"a": 3.856, "c": 7.673}, "sites": [["Y", "2c", 0.25, 0.25, 0.3472], ["V", "2a", 0.75, 0.25, 0], ["Si", "2c", 0.25, 0.25, 0.7834]], "relaxed_in": "r²SCAN", "starting_structure": "a calculated one from the Alexandria database"}, "values": {"magnetic_order": "ferromagnetic", "kind_of_order_is_decided_in_this_method": true, "net_moment_μB_per_formula_unit": 0.6, "magnetisation_T": 0.12, "site_moments_μB": {"Y": 0.21}, "spin_polarisation_at_fermi_level_percent": 35, "list_of_orders": [{"order": "parallel spins", "energy_meV_per_magnetic_atom": 0}, {"order": "spins opposed in all of the Y–Y pairs at 5.99 Å", "energy_meV_per_magnetic_atom": 5.4}, {"order": "spins opposed in half of the V–V pairs at 2.73 Å, half of the V–Y pairs at 3.29 Å and none of the Y–Y pairs at 5.99 Å (0.2 μB on only half of the Y and 0.4 μB on V)", "energy_meV_per_magnetic_atom": 21}]}, "ground_state": {"method": "r²SCAN", "program": "dft", "energy_above_hull_meV_per_atom": 42}, "notes_on_the_results": {"notes": ["By their coarse meshes of k-points, the list's energies can be several meV off.", "This is the lowest state found from eight collinear starts. The list's distances and energies, per Y, are from rougher runs with fewer k-points, on the structure relaxed from parallel spins. With the two compared states relaxed and with the full k-points, the best other state lies 6.5 meV per Y higher. The list leaves out further states, from +31 up."]}}